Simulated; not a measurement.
{"formula": "Sr(NO3)2", "space_group": "Pa-3", "property": "the elastic constants, and the bulk, shear and Young's moduli, in a hybrid", "method": {"name": "small strains in a hybrid, starting from the crystal as relaxed in PBE0", "program": "dft", "run_in": "PBE0", "as_run": ["The DFT code strained the relaxed crystal in PBE0. Its stresses are corrected for a coarse k-mesh by runs of r²SCAN."], "in_general": "The crystal is strained slightly along each independent direction, in the hybrid that relaxed it and its own magnetic order. Each cell's atoms are relaxed on a coarse k-mesh, and r²SCAN's change of stress on a fine one corrects for that, except in a magnetic or correlated insulator, or where a strain nearly closes r²SCAN's gap. The moduli are Hill's means at 0 K. The DFT code relaxes the crystal and each strained cell's atoms, and gives the stresses. Our own scripts combine them and fit the constants."}, "notes": ["The DFT code strained the relaxed crystal in PBE0. Its stresses are corrected for a coarse k-mesh by runs of r²SCAN."], "structure": {"cell": {"a": 7.841}, "sites": [["Sr", "4a", 0, 0, 0], ["N", "8c", 0.342, 0.342, 0.342], ["O", "24d", 0.0291, 0.729, 0.7842]], "relaxed_in": "PBE0", "starting_structure": "a measured one from the Crystallography Open Database"}, "values": {"bulk_modulus_in_GPa": 31, "shear_modulus_in_GPa": 11, "Young's_modulus_in_GPa": 30}, "notes_on_the_results": {"notes": ["Elastic constants in GPa (atoms relaxed under strains of about 1%): C₁₁ = 41.2, C₁₂ = 26.6, C₄₄ = 15.1.", "A polycrystal, by Hill's mean: bulk modulus 31.4 GPa, shear modulus 11.3 GPa, Young's modulus 30.2 GPa, Poisson's ratio 0.34.", "Held at the hybrid's lattice and not its own, and with its atoms relaxed, r²SCAN gives a bulk modulus of 31.8 GPa and a shear modulus of 12.5 GPa."]}, "run_times": {"this_calculation": ["r²SCAN relaxation in a fixed cell for the elastic constants, 3 runs (36 atoms, 54 k-points): from 10 s to 26 s (both of those: 5 steps) on 16 vCPUs (AMD EPYC), summing to 61 s.", "PBE0 relaxation in a fixed cell for the elastic constants, 2 runs (36 atoms, 2×2×2 k-mesh, 4 steps): 20 to 40 s each on 16 vCPUs (AMD EPYC).", "r²SCAN single point for the elastic constants, 2 runs (36 atoms, 2×2×2 k-mesh): 9 s each on 4 vCPUs (AMD EPYC).", "r²SCAN single point for the elastic constants, 2 runs (36 atoms, 54 k-points): 7 to 19 s each on 16 vCPUs (AMD EPYC).", "Together these used 40 vCPU-minutes."]}}